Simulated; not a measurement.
{"formula": "CsPuCl5", "space_group": "C2/c", "property": "effective masses", "method": {"name": "r²SCAN+rVV10 without spin–orbit coupling or phonons, as the bare bands' conductivity masses, averaged over each edge's carriers at 300 K", "program": "The DFT code and BoltzTraP2 26.3.1"}, "notes": ["A carrier's mass is the harmonic mean over directions.", "The distance to the next band is the least at one k-point, among the states within 0.1 eV of the edge.", "A density-of-states mass is that of one band with both spins which would hold as many carriers.", "The moments are held in their order, which a real crystal may have lost at 300 K. Another order, even of nearly the same energy, can halve or double a heavy mass.", "Values are capped at 50 mₑ. A heavier mass is only rough, and the interpolation's noise can make it far too light.", "In reality an actinide's 5f bands are much changed by spin–orbit coupling and by correlation, which are left out, so the figures for any edge that is made of them are only a rough guide.", "Coordinates of k are in the reciprocal axes of the conventional cell.", "The remaining notes are on the crystal's structure and ground state.", "A partly filled 5f shell has several states in r²SCAN, and a calculation can end in one that is up to 0.1 eV per atom above the lowest, with another gap and another ranking of the magnetic orders.", "r²SCAN puts the filled 5f levels of plutonium too high and the empty ones too low, so the real gap may be much wider than r²SCAN's, as it was by 1.5 to 2 eV in our tests of three dioxides.", "r²SCAN+rVV10 can choose the wrong magnetic order, or give one to a crystal that really has none."], "caution": "Some of these results are doubtful; see the notes after them.", "values": {"electron_mass_mₑ": 24, "electron_masses_by_direction_mₑ": {"along c": 8.1, "along b": "over 50", "normal to the bc plane": "over 50"}, "electron_density_of_states_mass_mₑ": 15, "effective_density_of_conduction_states_at_300_K_per_cm3": 1.4e+21, "conduction_bottom_at": "zone-boundary point k = (1, 0, 0)", "distance_to_the_next_conduction_band_of_its_spin_eV": 0.0, "distance_to_the_conduction_bottom_of_the_other_spin_eV": 1.0, "hole_mass_mₑ": 3.6, "hole_masses_by_direction_mₑ": {"along b": 2.2, "at 11° from the normal to the ab plane": 3.6, "at 11° from a": 10}, "hole_density_of_states_mass_mₑ": 2.7, "effective_density_of_valence_states_at_300_K_per_cm3": 1.1e+20, "valence_top_at": "Γ", "distance_to_the_next_valence_band_of_its_spin_eV": 0.0, "distance_to_the_valence_top_of_the_other_spin_eV": 0.57}, "structure": {"cell": {"a": 12.108, "b": 7.443, "c": 10.986, "beta": 116.4}, "sites": [["Cs", "4e", 0, 0.4987, 0.25], ["Pu", "4a", 0, 0, 0], ["Cl", "4e", 0, 0.005, 0.25], ["Cl", "8f", 0.1442, 0.2701, 0.0645], ["Cl", "8f", 0.1711, 0.2321, 0.5935]], "relaxed_in": "r²SCAN+rVV10", "starting_structure": "a calculated one from the Alexandria database"}, "ground_state": {"method": "r²SCAN+rVV10", "program": "dft", "energy_above_hull_meV_per_atom": 59, "magnetic_order": "ferromagnetic", "kind_of_order_is_decided_in_this_method": false}, "notes_on_the_results": {"notes": ["The conduction band comes within 0.02 eV of its bottom at Γ too.", "Electrons, whose edge lies at the zone-boundary point k = (1, 0, 0): 8.12 mₑ along c, over 770 along b and over 770 normal to the bc plane, with a harmonic mean of 24.0. Their band comes within 0.02 eV of that edge at Γ, where the gap counts as direct. Their density-of-states mass, that of one band with both spins which would hold as many carriers as all their valleys do, is 14.6 mₑ. At the edge's own wavevector, the next band of its spin lies 0.16 eV higher. Among the states within 0.1 eV of the edge, that vertical distance falls to zero. The other spin's edge lies about 1.00 eV higher.", "HSE06 puts the conduction bottom at zone-boundary point k = (0.5, 0.5, 0), so the electrons' masses may differ from these.", "The gap of these bands, 0.96 eV, is well under HSE06's, 2.48, so their edges may be other states than the real ones, or have other shapes.", "The remaining notes are on the crystal's structure and ground state.", "The crystal's relaxation moved far from the starting structure.", "The ground state's moments on plutonium are the spins alone, without the orbital moments that spin–orbit coupling brings. The real moments on plutonium, and their order, may be quite different, or they may vanish.", "The magnetic order is undecided, since the lowest states are too close to rank with confidence.", "The gap depends on the order: in r²SCAN+rVV10 and on the same k-points, another state, with opposed spins and no net moment, has a gap that is 0.06 eV wider."], "on_the_method": {"known_error": "We have no test on magnets or on bands as narrow as its electrons' and holes', whose masses depend strongly on the functional, and whose real carriers often hop as small polarons."}}, "run_times": {"this_property": ["r²SCAN+rVV10 single point with band energies, 6 runs (14 atoms, 96 k-points, spin-polarised): from 1.9 min (bands at 44 k-points) to 5.3 min (bands at 291 k-points) on 16 vCPUs (Intel Xeon), summing to 19 min.", "BoltzTraP2, band interpolation and Boltzmann transport (14 atoms, 10 bands, 406 irreducible k-points): 6 s on 4 vCPUs (AMD EPYC).", "Together these used 5.0 vCPU-hours."]}}